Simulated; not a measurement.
{"formula": "Ba3SiO5", "space_group": "I4/mcm", "property": "point defect", "of": {"defect": "As on Si's site"}, "method": {"name": "HSE06 supercell at one k-point, with the atoms held where r²SCAN left them after a search in PBEsol, and corrected for its size", "program": "VASP 6.6.1, with our DFT code for the band gap and the permittivities, and pydefect 0.10.1 for the correction", "known_error": "Twenty donors' levels were 0.13 eV from measured ones on average, but the eight deeper than 0.1 eV were 0.3 off and the worst 1.2."}, "notes": ["Charges from +1 to −3 were calculated, in a supercell of 72 atoms whose images lie 10.3 Å apart. There, at one mean-value k-point, away from Γ, VASP relaxed 15 defect structures with PBEsol, and then, with r²SCAN, the best at each charge that the defect held. A relaxation stops, often at its first step in the second functional, once it is predicted to gain under 4 meV more in the first or 8 meV in the second, and that gain is counted. One that runs out of steps may have up to 50 meV left. The size correction (after Kumagai and Oba) uses a static permittivity of 20 to 28 by axis.", "Only the nearest neighbours are listed, so longer bonds may be left out.", "The remaining notes are on the crystal's structure and ground state.", "The gap in r²SCAN is typically 20 to 30% too narrow, by our tests."], "caution": "Some of these results are doubtful; see the notes after them.", "values": {"host_band_gap_eV": 5.01, "stable_charges": null, "transition_levels": [{"charges": "+1/-1", "above_valence_band_eV": 3.06, "below_conduction_band_eV": 1.96}, {"charges": "-1/-3", "above_valence_band_eV": null, "below_conduction_band_eV": null}]}, "structure": {"cell": {"a": 7.299, "c": 11.273}, "sites": [["Ba", "4a", 0, 0, 0.25], ["Ba", "8h", 0.1824, 0.6824, 0], ["Si", "4b", 0, 0.5, 0.25], ["O", "4c", 0, 0, 0], ["O", "16l", 0.1272, 0.6272, 0.3373]], "relaxed_in": "r²SCAN", "starting_structure": "a measured one from the Crystallography Open Database"}, "ground_state": {"method": "r²SCAN", "program": "our DFT code", "energy_above_hull_meV_per_atom": 0, "magnetic_order": "none"}, "notes_on_the_results": {"notes": ["VASP then ran HSE06 on five of the defect's structures and on the perfect cell, with the atoms held. Those are the states that were stable in r²SCAN or might become so, and the hybrid hasn't tested any other charge. The valence-band top is the perfect cell's highest level, moved by r²SCAN's step from its k-point to the true top, and the gap of 5.0 eV is HSE06's by our DFT code.", "The study in r²SCAN has these doubts. At a charge of −3, but for the move of the conduction-band bottom to HSE06's, electrons are bound hardly more deeply than in the perfect crystal, if at all, and may lie on the host. So that charge isn't counted. Whether a charge more negative than −1 is stable isn't known, since that turns on an energy that this method can't give. The hybrid ran only on its structures, so a level beside a charge of −3 isn't settled here either.", "As the Fermi level rises through the gap, the defect's charge seems to go from +1 to −1, then −3. (+1/−1) lies 3.06 eV above the valence-band top and 1.96 eV below the conduction-band bottom. It takes more than one electron at once (negative U), and there the charge 0 lies 0.45 eV higher. (−1/−3) isn't settled, and came out 4.33 eV above the valence-band top and 0.68 eV below the conduction-band bottom. It takes more than one electron at once (negative U), and there the charge −2 lies 0.25 eV higher.", "Counting from the valence-band top, the study from r²SCAN's energies, in the same gap, has (+1/−1) at 3.01 eV; (−1/−3) at 4.32 eV. Not all of that study's levels are settled.", "At a charge of +1, it has 4 O at 1.69 Å, where Si had 4 O at 1.64 Å. At a charge of −1, it has 4 O at 1.81 to 1.98 Å, where Si had 4 O at 1.64 Å, and lies 0.4 Å off the site, and 2 O atoms have moved 0.7 Å off their sites. At a charge of −3, it has 3 O at 1.91 to 2.00 Å, where Si had 4 O at 1.64 Å, and lies 0.8 Å off the site, and 3 O atoms have moved 0.6 to 0.7 Å away from the defect's site.", "HSE06 often makes so wide a gap too narrow, by a few tenths of an eV or, in the widest, by over 2 eV, so levels may lie further from one edge or both than is given, and one just inside the true gap may be missed."]}, "run_times": {"this_property": ["Our DFT code, r²SCAN single point (18 atoms, 32 k-points): 8 s on 4 vCPUs (AMD EPYC).", "Our DFT code, HSE06 single point with band energies (18 atoms, 16 k-points, bands at 1 k-point): 31 s on 16 vCPUs (AMD EPYC).", "Our DFT code, r²SCAN single point with band energies (18 atoms, 75 k-points, bands at 4 k-points): 6 s on 4 vCPUs (AMD EPYC).", "Our DFT code, r²SCAN DFPT Γ-point phonons, permittivity and Born charges with their ground state (18 atoms, 32 k-points, 32-point k-mesh for the density and further k-points of its own for the field's response): 26 s on 16 vCPUs (AMD EPYC).", "pydefect, finite-size charge corrections, 20 runs: 2 to 4 s each on 4 vCPUs, summing to 49 s.", "Its runs, timed or not, include those on the perfect crystal, and the semilocal search for the defect's structures."]}}